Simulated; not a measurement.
{"formula": "Y2MnCoGe2C", "space_group": "Cm", "property": "orbital make-up of the electronic states", "method": {"name": "r²SCAN, with Löwdin's projections of the states", "program": "our DFT code", "known_error": "In our tests on 61 crystals, our DFT code and VASP agreed within 0.05 eV on a centre and 1 point on a share nine times in ten, but another choice of orbitals often changes a share by 10 to 60% of itself, and typically moves a centre by 0.1 eV, or by 0.3 for an early metal's d and 0.7 for a metal's p."}, "notes": ["Our DFT code projects the states on free atoms' orbitals, made orthogonal by Löwdin's method, and our own script averages over energy, so counts and shares are approximate.", "A shell's centre is the mean energy of the middle 80% of its filled states, over all its element's atoms, and its marks are the means around their 10% and 90% points. Its count includes its share of the bonds, so a formally empty shell has one too.", "Energies are from the Fermi level, and states are counted down to −12 eV, or −17 for Y 4d, Ge 4s, Ge 4p and C 2p. A shell may have gaps between its marks, so its centre is a mean and needn't be a level. Weight in a distant band can pull a mark far out, and the centre too.", "Densities of states are of both spins, and are converged to about 5%, except beside narrow peaks and in dips. Those at the Fermi level are averaged over about 0.1 eV, so beside a steep edge they take in its tail.", "The rest of the states lies in shells that aren't named, such as most elements' outer s, or in no orbital, as between the atoms. Most metals' empty p shells aren't projected on, so their neighbours' counts and shares take in part of that weight.", "The d shell of Y is wide enough to take in part of the neighbours' states, so its weight in the filled states and at the Fermi level can be too high.", "The remaining notes are on the crystal's structure and ground state.", "r²SCAN puts the magnetic metals Cr, Fe and Co too low in energy beside many of their compounds, so one that has been made can seem unstable, most of all where that element is among its competing phases.", "r²SCAN can give a metal moments that are too large, or that the real one lacks, and can choose the wrong order."], "structure": {"cell": {"a": 10.789, "b": 3.909, "c": 6.907, "beta": 127.31}, "sites": [["Y", "2a", 0, 0, 0], ["Y", "2a", 0.1257, 0, 0.579], ["Mn", "2a", 0.3659, 0, 0.206], ["Co", "2a", 0.7592, 0, 0.3723], ["Ge", "2a", 0.4054, 0, 0.5962], ["Ge", "2a", 0.7087, 0, 0.975], ["C", "2a", 0.5659, 0, 0.2927]], "relaxed_in": "r²SCAN", "starting_structure": "a calculated one from the Open Quantum Materials Database"}, "values": {"filled_shells": {"Y 4d": {"electrons_per_atom": 2.1, "centre_eV": null, "lower_mark_eV": null, "upper_mark_eV": -0.5}, "Mn 3d": {"electrons_per_atom": 5.7, "centre_eV": -2.67, "lower_mark_eV": -4.6, "upper_mark_eV": -0.8}, "Co 3d": {"electrons_per_atom": 7.8, "centre_eV": -2.21, "lower_mark_eV": -4.2, "upper_mark_eV": -0.7}, "Ge 4s": {"electrons_per_atom": 1.4, "centre_eV": -9.09, "lower_mark_eV": -10.3, "upper_mark_eV": -5.5}, "Ge 4p": {"electrons_per_atom": 3.1, "centre_eV": -3.05, "lower_mark_eV": -5.5, "upper_mark_eV": -1.0}, "C 2p": {"electrons_per_atom": 3.3, "centre_eV": -3.58, "lower_mark_eV": -4.9, "upper_mark_eV": -1.3}}, "states_at_the_fermi_level_per_eV_per_atom": 0.43, "mean_states_per_eV_per_atom_in_ranges_from_the_fermi_level": {"−1.5 to 0 eV": 0.65, "−0.3 to 0 eV": 0.49, "0 to 0.3 eV": 0.33, "0 to 1.5 eV": 0.49}, "shares_at_the_fermi_level_percent": {"Y 4d": 31, "Co 3d": 25, "Mn 3d": 17, "Ge 4p": 16, "C 2p": 5, "Ge 4s": 1, "the rest": 5}, "states_at_the_fermi_level_per_eV_per_atom_of_its_element": {"Y 4d": 0.47, "Mn 3d": 0.51, "Co 3d": 0.77, "Ge 4s": 0.012, "Ge 4p": 0.24, "C 2p": 0.15}}, "ground_state": {"method": "r²SCAN", "program": "our DFT code", "energy_above_hull_meV_per_atom": 8, "magnetic_order": "antiferromagnetic"}, "notes_on_the_results": {"notes": ["Part of Y 4d lies far down, among the s bands, which pull its lower mark down to −8.8 eV, and can pull its centre too, which comes out at −2.85 eV, so neither is given as a value.", "Within 1.5 eV of the Fermi level the density of states, per eV and atom and averaged over about 0.1 eV, is highest (0.90) at the lower end of that range. Within 1.5 eV of the Fermi level it is lowest (0.29) at +0.25 eV."]}, "run_times": {"this_property": ["Our DFT code, r²SCAN single point with density of states (14 atoms, 400 k-points, 2,268-point k-mesh for the density of states, spin-polarised): 4.2 min on 16 vCPUs (AMD EPYC)."]}}